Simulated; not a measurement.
{"formula": "Cs2PSe5", "space_group": "P-1", "property": "surface energy and band edges", "of": {"face": "(1 0 1)", "termination": "Cs, with 3 Se at 1.04 Å beneath it as cut"}, "method": {"name": "r²SCAN+rVV10 on a slab, with HSE06 for the band edges that are marked so", "program": "dft", "known_error": "In our tests on ten faces, ionisation energies were on average 0.4 eV off in HSE06 and 0.8 in r²SCAN, and up to 1.1 and 1.7 too low (MgO), and seven faces' affinities 0.3 and 0.4 eV off on average, and up to 0.9 and 1.2; the surface energy is untested."}, "notes": ["The cut breaks 13.0 Cs–Se (3.67 to 4.39 Å) bonds per nm², for the two new faces together.", "The slab is bare and stoichiometric. A learned potential (PET-OMat) chose its cut and starting positions, from which r²SCAN+rVV10 relaxed it, with its middle held. A reconstruction may have been missed.", "The remaining notes are on the crystal's structure and ground state.", "The gap in r²SCAN+rVV10 is typically 20 to 30% too narrow, by our tests."], "structure": {"cell": {"a": 7.371, "b": 7.434, "c": 10.161, "alpha": 85.92, "beta": 88.45, "gamma": 86.04}, "sites": [["Cs", "2i", 0.1954, 0.3562, 0.361], ["Cs", "2i", 0.2176, 0.7789, 0.9676], ["P", "2i", 0.2514, 0.2886, 0.7799], ["Se", "2i", 0.0198, 0.1648, 0.7061], ["Se", "2i", 0.2708, 0.276, 0.9956], ["Se", "2i", 0.3069, 0.5421, 0.6732], ["Se", "2i", 0.4006, 0.8936, 0.4586], ["Se", "2i", 0.4897, 0.908, 0.2383]], "relaxed_in": "r²SCAN+rVV10", "starting_structure": "a calculated one from the Materials Project", "slab": {"atoms": 48, "thickness_A": 18.0, "surface_cell": {"a": 7.43, "b": 12.39, "gamma": 89.0}}}, "values": {"surface_energy_J_per_m2": 0.2, "ionisation_energy_eV": 4.31, "electron_affinity_eV": 2.6, "ionisation_energy_hse06_eV": 4.66, "electron_affinity_hse06_eV": 2.33, "gap_at_face_eV": 1.72, "tensile_surface_stress_averaged_over_directions_N_per_m": 0.0, "outer_atoms_move_out_from_slab_middle_A": {"Cs": -0.33}}, "ground_state": {"method": "r²SCAN+rVV10", "program": "dft", "energy_above_hull_meV_per_atom": 1, "magnetic_order": "none"}, "run_times": {"this_property": ["The learned potential PET-OMat, first guess at the structure, which DFT may not use (16 atoms): 9 s on 4 vCPUs (AMD EPYC).", "The learned potential PET-OMat, screening and relaxations of candidate slabs, 3 runs (at most 128 atoms): from 60 s (1 face) to 6.3 min (16 faces) on 16 vCPUs (AMD EPYC), summing to 8.9 min.", "r²SCAN+rVV10 relaxation in a fixed cell (32 atoms, 6 k-points, cell with vacuum, 7 steps): 4 s on one H100 GPU.", "r²SCAN+rVV10 relaxation in a fixed cell (32 atoms, 6 k-points, cell with vacuum, 7 steps): 54 s on 16 vCPUs (Intel Xeon).", "r²SCAN+rVV10 single point, 4 runs: from 13 s (16 atoms, 24 k-points) to 49 s (32 atoms, 6 k-points, cell with vacuum) on 4 vCPUs, summing to 2.4 min.", "r²SCAN+rVV10 relaxation in a fixed cell, 10 runs (cell with vacuum): from 69 s (32 atoms, 6 k-points, 9 steps) to 4.7 min (48 atoms, 20 k-points, 7 steps) on 16 vCPUs (Intel Xeon), summing to 22 min.", "r²SCAN+rVV10 single point, 15 runs: from 10 s (16 atoms, 3×3×3 k-mesh) to 3.5 min (48 atoms, 64 k-points, cell with vacuum) on 16 vCPUs, summing to 18 min.", "r²SCAN+rVV10 single point with band energies, 3 runs (48 atoms, cell with vacuum): from 59 s to 91 s (both of those: 6 k-points, bands at 17 k-points) on 16 vCPUs, summing to 4.0 min.", "r²SCAN+rVV10 single point with band energies, 2 runs (16 atoms, 18 k-points, bands at 1 k-point): 16 s each on 4 vCPUs (Intel Xeon).", "HSE06 single point with band energies (16 atoms, 18 k-points, bands at 4 k-points): 37 s on 32 vCPUs (Intel Xeon).", "HSE06 single point, 4 runs (32 atoms, cell with vacuum): from 77 s (4 k-points) to 2.2 min (9 k-points) on 16 vCPUs, summing to 6.4 min.", "Together these used 17 vCPU-hours and 4 s of an H100.", "These runs were for 5 cuts of its faces together."]}}